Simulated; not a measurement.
{"formula": "BaZnSn2", "space_group": "Cmcm", "property": "optical response and colour of a metal", "method": {"name": "r²SCAN", "program": "dft", "known_error": "In our tests on 21 metals, its reflectance near 633 nm missed the measured one by 4 percentage points in the median, but by 19 to 28 in copper, TiN and AuAl₂, and in an earlier test by 38 in VN."}, "notes": ["The spectrum is that of independent particles, without local fields or spin–orbit coupling. The free electrons' damping isn't calculated, but taken as 0.1 eV. The transitions between bands are smeared by 0.1 eV, and their lifetimes, which would smooth peaks and dips, are left out.", "A reflectance is a flat surface's at normal incidence, and the colour is that of its mirror reflection in daylight. They and ε are means over polarisations. The film is free-standing and has that mean ε, and the sunlight is AM1.5G. The sphere is far smaller than the wavelength, and a value for a range is a mean over photon energy. The dip is the lowest clear local minimum from 390 to 750 nm, and its place is only rough.", "The lowest plasmon is taken as the first energy at which ε₁ rises through zero with an ε₂ under 2, or under 5 if that zero is sharp. The strongest peak of energy loss can lie far higher. Over 8 eV ε₁ often grazes zero, so the plasmon can be many eV wide, and another zero could have counted. Its energy hasn't been tested against measurement."], "structure": {"cell": {"a": 5.058, "b": 19.381, "c": 4.759}, "sites": [["Ba", "4c", 0, 0.1061, 0.25], ["Zn", "4c", 0, 0.3213, 0.25], ["Sn", "4c", 0, 0.4587, 0.25], ["Sn", "4c", 0, 0.751, 0.25]], "relaxed_in": "r²SCAN", "starting_structure": "a calculated one from the Alexandria database"}, "values": {"unscreened_plasma_energy_of_free_electrons_eV": 4.01, "least_unscreened_plasma_energy_over_polarisations_eV": 2.07, "polarisation_of_plasmon_and_onset": "along a", "lowest_plasmon_eV": 11.0, "interband_onset_eV": null, "reflectance_percent": {"450 nm": 48, "550 nm": 49, "633 nm": 49, "650 nm": 50}, "permittivity_at_633_nm": {"ε1": 3.2, "ε2": 17}, "dip_in_reflectance": {"wavelength_nm": 480, "reflectance_percent": 47}, "interband_ε2": {"0.5 eV": 39, "0.75 eV": 32, "1 eV": 23, "1.25 eV": 17, "1.5 eV": 16, "2 eV": 17, "3 eV": 17, "5 eV": 5.6}, "colour_CIELAB": {"L*": 75, "a*": 1, "b*": 0, "C*": 1}, "sunlight_absorbed_by_an_opaque_piece_percent": 44, "daylight_through_a_10_nm_film_percent": 26, "width_of_hyperbolic_range_eV": 0.0, "absorption_of_a_small_sphere_in_water_um2_per_um3": {"400 to 700 nm": 15, "700 to 1350 nm": 6.4}, "mean_interband_ε2_from_800_to_2500_nm": 24}, "ground_state": {"method": "r²SCAN", "program": "dft", "energy_above_hull_meV_per_atom": 15, "magnetic_order": "none"}, "notes_on_the_results": {"notes": ["The free electrons' plasma energy is 4.01 eV (4.7 along a, 2.1 along b and 4.7 along c). The plasmon is given for light polarised along a, where the crystal conducts best. That polarisation's ε₁ first rises through zero at 2.29 eV, but with an ε₂ of 9.7 that is too damped to count as a plasmon. The lowest zero that is sharp, or has little loss, is the plasmon at 11.00 eV.", "For light polarised along a, the ε₂ of the transitions between bands is already over 1 at 0.3 eV, the lowest energy that is looked at, so no onset is given. A clear window, in which it stays under 1 just above the plasmon, is looked for only where the plasmon lies under 5 eV.", "At 633 nm, by axis, ε is −2.5 + 9.7i along a, 8.6 + 23i along b and 3.6 + 18i along c. Depending on the polarisation, it reflects 48% along a, 52% along b and 49% along c, a contrast of 4 points.", "The absorption of a small sphere of it in water has no strong, clear peak between 0.5 and 5 eV, but rises to 95 μm² per μm³ by 5 eV. The sphere's plasmon needs ε₁ near −3.5 and a small ε₂.", "From 0.34 eV to 2.28 eV, ε₁ is negative for one polarisation and positive for another, and that is the widest of several such stretches. But to count as hyperbolic it has to be larger in size than ε₂ in both, and no such range is 0.05 eV wide. Within that stretch it comes nearest at 1.20 eV, where ε is −18 + 16i along a, 15 + 16i along b and −10 + 23i along c."]}, "run_times": {"this_property": ["r²SCAN single point with independent-particle optics (8 atoms, 270 k-points, 74 empty bands): 66 min on 4 vCPUs (AMD EPYC)."]}}